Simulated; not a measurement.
{"formula": "Li2MnCr3O8", "space_group": "C2/m", "property": "magnetic ground state among collinear orders", "method": {"name": "r²SCAN+U (U = 1.7 eV on Mn and 1 eV on Cr)", "program": "dft", "known_error": "On oxides and halides with a U in our tests, it told rightly whether a magnet has a net moment or is an antiferromagnet in 158 of 184, missed measured ordered moments by 0.3 μB on average, and gave an order to 10 of 11 that really have none. Its competing phases and elements may have used any of our builds. Put on one zero, their energies agreed within 0.13 meV per atom in nine of ten, but about one magnetic run in fifty ended in another state."}, "notes": ["The moments are spins alone, and a site's is that within a sphere whose radius is about 0.4 of its atom's shortest bond.", "A label such as Cr2 counts that element's sites, in the structure's order.", "The polarisation is averaged over about 0.1 eV.", "With a U, an order of the d orbitals can distort a crystal far more than it really does."], "caution": "Some of these results are doubtful; see the notes after them.", "values": {"magnetic_order": "ferrimagnetic", "kind_of_order_is_decided_in_this_method": false, "net_moment_μB_per_formula_unit": 5.0, "magnetisation_T": 0.42, "site_moments_μB": {"Mn": 2.68, "Cr2": 2.09, "Cr1": -2.39, "O2": -0.07, "O3": -0.03}, "spin_polarisation_at_fermi_level_percent": 96, "whole_band_gap_of_the_insulating_spin_eV": 2.49, "list_of_orders": [{"order": "parallel spins", "energy_meV_per_magnetic_atom": 0}, {"order": "spins opposed in half of the Cr–Mn pairs at 2.90 Å and all of the Cr–Cr pairs at 5.00 Å", "energy_meV_per_magnetic_atom": 9.0}, {"order": "the ground state's order (spins opposed in 1/3 of the Cr–Mn pairs at 2.90 Å and 2/3 of the Cr–Cr pairs at 5.00 Å)", "energy_meV_per_magnetic_atom": 18.0}, {"order": "Cr opposed to Mn (spins opposed in all of the Cr–Mn pairs at 2.90 Å and none of the Cr–Cr pairs at 5.00 Å)", "energy_meV_per_magnetic_atom": 18.5}]}, "structure": {"cell": {"a": 9.991, "b": 5.831, "c": 5.786, "beta": 125.32}, "sites": [["Li", "4i", 0.374, 0, 0.1186], ["Mn", "2a", 0, 0, 0], ["Cr", "2c", 0, 0, 0.5], ["Cr", "4f", 0.25, 0.25, 0.5], ["O", "4i", 0.234, 0, 0.2535], ["O", "4i", 0.2428, 0, 0.7087], ["O", "8j", 0.0118, 0.2239, 0.2536]], "relaxed_in": "r²SCAN+U (U = 1.7 eV on Mn and 1 eV on Cr)", "starting_structure": "a calculated one from the Alexandria database"}, "ground_state": {"method": "r²SCAN+U", "program": "dft", "energy_above_hull_meV_per_atom": 12}, "notes_on_the_results": {"notes": ["By their coarse meshes of k-points, the list's energies can be several meV off.", "The crystal's relaxation began in space group R-3m with 14 atoms in the primitive cell, and didn't keep that symmetry.", "The magnetic order is undecided, since the lowest states are too close to rank with confidence. One of them has opposed spins and no net moment, and the values are for another. Spins are opposed in all of the Cr1–Cr2 pairs at 2.89 Å and in all of the Cr1–Mn pairs at 2.89 Å.", "This is the lowest state found from ten collinear starts. The list's distances and energies, per Mn or Cr atom, are from rougher runs with fewer k-points, on the structure relaxed from parallel spins. With the two compared states relaxed and with the full k-points, this state lies 6.0 meV per Mn or Cr atom below parallel spins. The list leaves out further states, from +18.2 up.", "This order ends lower than in the list, after a relaxation that strains the crystal by up to 1.1% and shifts atoms by up to 0.07 Å.", "The electrons with a U may settle in several states, and this is the lowest that a search found in this cell. The orbitals with a U have less symmetry than the starting structure, and the atoms were free to follow.", "It is a half-metal, with its gap in the minority spin.", "The crystal comes out as a metal with its U, which suits insulators: a U favours moments, and an order of charges or orbitals that would open a gap can be missed."]}}